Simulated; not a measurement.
{"formula": "Sr2CaZn", "space_group": "P4mm", "property": "relaxed structure and formation energy", "method": {"name": "r²SCAN", "program": "dft", "known_error": "On alloys and other crystals with few anions or none in our tests, it missed measured formation enthalpies by 0.05 eV per atom and volumes by 1.5% on average. Its competing phases and elements may have used any of our builds. Put on one zero, their energies agreed within 0.13 meV per atom in nine of ten, but about one magnetic run in fifty ended in another state."}, "notes": ["A learned potential took the relaxation's first steps, and DFT finished it. No distortion of lower symmetry was looked for, except any that an order of spins or orbitals brings, so the crystal may be unstable against one.", "The states at the Fermi level are averaged over about 0.1 eV.", "A label such as Sr1 counts that element's sites, in the structure's order."], "values": {"formation_energy_eV_per_atom": null, "cohesive_energy_eV_per_atom": 1.88, "band_gap_eV": 0.0, "states_at_fermi_level_per_eV_per_atom": 0.55, "unenhanced_sommerfeld_coefficient_mJ_per_K2_per_mol_of_atoms": 1.29, "density_g_per_cm3": 2.99, "volume_Å3_per_atom": 38.92, "magnetic_order": "ferrimagnetic", "kind_of_order_is_decided_in_this_method": false, "net_moment_μB_per_formula_unit": 0.05, "dimensions_of_bonding": 3, "is_polar": true, "nearest_neighbours_Å": {"Ca–Zn": 3.2, "Sr–Zn": 3.39, "Sr–Sr": 3.91}, "neighbours": {"Sr1": "4 Zn at 3.39 Å, 1 Ca at 3.57 Å and 8 Sr (4 at 3.91 and 4 at 4.43 Å)", "Sr2": "8 Sr (4 at 3.91 and 4 at 4.43 Å) and 4 Ca at 4.19 Å", "Ca": "4 Zn at 3.20 Å, 5 Sr (1 at 3.57 and 4 at 4.19 Å) and 4 Ca at 3.91 Å", "Zn": "4 Ca at 3.20 Å and 4 Sr at 3.39 Å"}, "shortest_distances_of_other_pairs_Å": {"Zn–Zn": 3.91}, "energy_above_hull_meV_per_atom": null}, "structure": {"cell": {"a": 3.911, "c": 10.176}, "sites": [["Sr", "1a", 0, 0, 0], ["Sr", "1b", 0.5, 0.5, 0.3403], ["Ca", "1a", 0, 0, 0.6491], ["Zn", "1b", 0.5, 0.5, 0.8076]], "relaxed_in": "r²SCAN", "before_relaxation": {"source": "a calculated one from the Alexandria database", "space_group": "P4mm", "cell": {"a": 3.922, "c": 10.087}, "sites": [["Sr", "1a", 0, 0, 0], ["Sr", "1b", 0.5, 0.5, 0.3351], ["Ca", "1a", 0, 0, 0.6394], ["Zn", "1b", 0.5, 0.5, 0.8025]]}}, "notes_on_the_results": {"notes": ["The energy above the hull has no value, since the competing phases weren't searched for spins that no one atom holds, which could lower them too. Nor were the elements, so the formation energy, which such spins could change by much of its size, has no value either.", "The magnetic order is undecided, since the lowest states are too close to rank with confidence. The spin density's absolute value adds up to 1.06 μB per formula unit, and the moments within atomic spheres, without their signs, to 0.04. Before it's relaxed, this state lies 8.5 meV per atom below the one without spin. DFT often gives a metal weak moments that the real one lacks, so this one's may not be real."]}, "run_times": {"relaxation_and_ground_state": ["The learned potential PET-MAD, first guess at the structure, which DFT may not use (4 atoms): 18 s on 4 vCPUs (AMD EPYC).", "r²SCAN single point, 9 runs: from 7 s (4 atoms, 196 k-points, light settings) to 46 s (8 atoms, 98 k-points, spin-polarised, light settings) on 4 vCPUs (AMD EPYC), summing to 2.7 min.", "r²SCAN relaxation (4 atoms, 256 k-points, 5 steps): 19 s on 4 vCPUs (AMD EPYC).", "r²SCAN relaxation (4 atoms, 1,352 k-points, 5 steps): 15 s on 16 vCPUs (AMD EPYC).", "r²SCAN single point, 14 runs: from 8 s (4 atoms, 128 k-points, light settings) to 2.9 min (4 atoms, 1,352 k-points, spin-polarised) on 4 vCPUs (Intel Xeon), summing to 11 min.", "r²SCAN relaxation (4 atoms, 1,352 k-points, spin-polarised, 5 steps): 2.7 min on 4 vCPUs (Intel Xeon).", "r²SCAN single point with band energies (4 atoms, 1,352 k-points, bands at 149 k-points, spin-polarised): 4.5 min on 4 vCPUs (Intel Xeon).", "Together these used 92 vCPU-minutes."]}}